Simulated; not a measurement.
{"formula": "Sr2NiIrGe2", "space_group": "Ibam", "property": "plasma frequency and Fermi velocity", "method": {"name": "r²SCAN+rVV10", "program": "The DFT code and BoltzTraP2 26.3.1", "known_error": "In our tests on 28 metals, its plasma frequencies missed the measured ones by 13% in the median and were mostly too high, most of all in the magnets Fe and FeSn, at 1.7 and 2.6 times the measured."}, "notes": ["BoltzTraP2 interpolated the bands from 322 irreducible k-points. The sums over the Fermi surface are at 300 K, without spin–orbit coupling. The plasma frequency is Drude's, unscreened. All electrons are taken to have one mean free path λ, which isn't calculated. Correlations that make electrons heavier are left out."], "values": {"plasma_frequency_eV": 2.84, "rms_fermi_velocity_1e5_m_per_s": 3.97, "resistivity_times_mean_free_path_1e-16_ohm_m2": 25.7, "lowest_plasma_frequency_eV": 2.44, "highest_plasma_frequency_eV": 3.44, "resistivity_times_mean_free_path_along_best_axis_1e-16_ohm_m2": 17.8, "resistivity_times_mean_free_path_along_worst_axis_1e-16_ohm_m2": 34.1}, "structure": {"cell": {"a": 5.655, "b": 17.604, "c": 5.829}, "sites": [["Sr", "8j", 0.248, 0.3474, 0], ["Ni", "4a", 0, 0, 0.25], ["Ir", "4b", 0.5, 0, 0.25], ["Ge", "8j", 0.2387, 0.0743, 0]], "relaxed_in": "r²SCAN+rVV10", "starting_structure": "a calculated one from the Alexandria database"}, "ground_state": {"method": "r²SCAN+rVV10", "program": "dft", "energy_above_hull_meV_per_atom": 32, "magnetic_order": "none"}, "notes_on_the_results": {"notes": ["The plasma frequency is 3.44 eV along c, 2.51 along a and 2.44 along b, with a root mean square of 2.84. On their own k-mesh, these sums have 0.47 states per eV and atom at the Fermi level.", "The resistivity times λ is 17.8 × 10⁻¹⁶ Ω m² along c, 32.0 along a and 34.1 along b, with a harmonic mean of 25.7."]}, "run_times": {"this_property": ["r²SCAN+rVV10 single point with band energies, 5 runs (12 atoms, 147 k-points): from 10 s (bands at 50 k-points) to 41 s (bands at 320 k-points) on 16 vCPUs (AMD EPYC), summing to 2.4 min.", "BoltzTraP2, band interpolation and Boltzmann transport, 3 runs (12 atoms): from 2 s (5 bands, 50 irreducible k-points) to 3 s (6 bands, 322 irreducible k-points) on 4 vCPUs (AMD EPYC), summing to 7 s.", "Together these used 38 vCPU-minutes."]}}